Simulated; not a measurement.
{"material": "amorphous SiO₂/largely crystalline HfO₂ with an oxide layer of 50% La and 50% Li", "family": "dipole layers between amorphous silica and largely crystalline hafnia", "design": {"dopant": "La", "codopant": "Li", "share": 50}, "added_cations_1e14_per_cm2": {"La": 3.63, "Li": 3.63}, "method": "Learned potentials made this structure. NEP89 quenched the two films, and PET-MAD relaxed them, and then, with every mass set to 25 u, melted the middle of the stack at 5000 K, held it at 3200 K for 4.5 ps, cooled it to 1400 K in 9 ps and then to 100 K, and relaxed it. r²SCAN at 500 eV (PAW, Γ point, dipole correction) then relaxed it for up to 12 steps, towards 0.12 eV/Å. Atoms tagged 0 stayed where the potentials put them, and those tagged 2 moved as one body. The undoped stacks' and crystalline oxides' values were calculated beforehand in the DFT code, with the same PAW files. A threshold shift is the vacuum step of a blank, which is the same stack with a layer of HfO₂, less this stack's.", "check_against_measurements": "This method missed its check: for six elements, differences between mean shifts were 0.32 V off, where 0.25 was allowed and predicting no change gives 0.44. That supports a large change's direction, and not its size. The other quantities are unchecked. No measured shift was compared for Li.", "limits": "There is no silicon channel, gate metal or fixed charge, and the layer was put at the interface by hand. The potentials have no explicit long-range electrostatics. PET-MAD's energies favour large dipoles more than r²SCAN's do, so it probably exaggerates differences between layers. The slab's free faces can set its gap. The melt's height is fixed by an assumed volume for each oxide, which the added thickness mostly repeats.", "note": "This is one small glass. Its step scatters from glass to glass by 0.6 to 1.2 V, depending on the layer, so only the mean of many is a prediction. A state's shares are as the DFT code divides it among the atoms, and another division would give other shares.", "zero_of_the_shifts": "The blank only adds HfO₂ to HfO₂, which should shift nothing, yet its vacuum step lies 0.26 ± 0.05 V from that of the stack with no layer, for an unknown cause. So the zero of these shifts is unsure by about that much, and those from the blank were mostly more negative than the measured ones.", "threshold_shift_of_all_cells_V": {"mean": -0.989, "standard_error": 0.079, "cells": 128, "mean_from_the_stack_with_no_layer": -0.724}, "r2SCAN": {"vacuum_step_hafnia_less_silica_eV": 0.316, "slab_gap_eV": 3.849, "highest_filled_state_shares": {"O": 0.92, "Si": 0.0, "Hf": 0.04, "La": 0.04, "Li": 0.0}, "lowest_empty_state_shares": {"O": 0.66, "Si": 0.29, "Hf": 0.0, "La": 0.01, "Li": 0.04}, "threshold_shift_V": -2.018, "largest_force_left_eV_per_angstrom": 0.106, "dopants": {"La": {"effective_coordination_number": 4.9, "oxygen_bond_angstrom": 2.4, "share_of_its_oxygens_on_Si": 0.53, "share_of_its_oxygens_on_Hf": 0.59}, "Li": {"effective_coordination_number": 3.06, "oxygen_bond_angstrom": 1.968, "share_of_its_oxygens_on_Si": 0.64, "share_of_its_oxygens_on_Hf": 0.36}}, "Si_O_Si_bridges": 43, "oxygens_on_one_Si": 10, "O_O_bonds": 0}, "structure_from_the_learned_potentials": {"cell_angstrom": [10.5, 10.5, 28.0], "elements": "O O O O O Si Si Si Si O Si Si O O O O O O O O Si Si O O Si Si O O O O Si O O Si Si O O Si O O Si Si Si Si O Si O O O O O O Si Si O O O Si O O O O O Si O O O O O Si O O Hf O Hf Hf Hf Hf O O O O O O O O O O O Hf O O O O O O O O O O O O O O Hf Hf Hf O O O O O Hf Hf Hf O O O O O Hf Hf Hf Hf Hf Hf O Hf O Hf Hf O O O O O Hf Hf O O Hf O O O O La La Li Li O O O Li O O Li La O La O", "tags": "0110100111100100111001010110001111000011111110111000011100000000001110012211112111212112212221211212122112122121212112121221222211221111212221121111111111111111", "positions_angstrom": [[1.5, 6.109, 8.472], [0.048, 3.025, 12.635], [2.743, 9.108, 11.005], [9.453, 1.032, 5.145], [8.965, 5.757, 14.276], [4.208, 8.184, 6.15], [9.647, 2.476, 5.94], [10.382, 6.473, 14.051], [3.715, 7.786, 11.233], [5.858, 0.452, 10.842], [7.484, 3.682, 9.344], [3.072, 6.487, 8.338], [7.533, 4.379, 7.841], [10.239, 5.19, 11.423], [8.498, 3.562, 5.526], [2.8, 2.696, 7.464], [2.065, 0.797, 9.698], [1.063, 5.29, 13.825], [5.33, 5.278, 12.457], [9.347, 2.106, 7.503], [7.524, 4.675, 6.255], [9.435, 6.568, 11.457], [7.769, 8.031, 7.584], [6.639, 2.307, 9.157], [6.704, 9.218, 7.613], [0.362, 7.308, 8.772], [2.373, 3.148, 14.104], [3.265, 4.152, 5.38], [8.193, 6.123, 5.87], [9.105, 8.671, 5.344], [0.829, 3.648, 13.953], [10.164, 7.373, 12.672], [9.141, 0.682, 9.632], [9.052, 10.43, 11.113], [9.963, 10.041, 5.656], [0.976, 9.902, 5.137], [5.645, 8.907, 6.428], [2.952, 1.328, 8.329], [8.474, 0.779, 12.31], [0.161, 9.983, 11.17], [6.844, 4.989, 11.987], [6.286, 9.368, 10.562], [1.49, 9.798, 10.224], [10.311, 3.634, 11.119], [9.774, 7.139, 9.958], [2.338, 2.895, 5.907], [1.026, 3.202, 10.211], [3.624, 6.746, 9.911], [6.6, 4.565, 10.373], [3.351, 7.867, 7.503], [0.69, 3.065, 5.775], [9.98, 10.101, 7.278], [4.397, 5.188, 6.018], [5.295, 1.6, 9.777], [5.95, 9.032, 9.024], [7.376, 3.754, 12.9], [5.934, 4.643, 5.815], [2.359, 10.478, 5.752], [3.961, 5.355, 7.586], [3.424, 9.337, 5.33], [2.252, 0.192, 7.384], [2.692, 1.472, 5.157], [4.458, 0.77, 8.592], [8.807, 7.499, 6.477], [10.143, 7.243, 7.34], [4.354, 6.725, 5.403], [1.118, 8.712, 9.062], [7.863, 6.268, 11.749], [8.967, 3.451, 10.032], [9.003, 0.622, 8.06], [7.481, 0.161, 7.63], [5.252, 8.436, 11.408], [3.968, 5.08, 22.434], [5.118, 3.329, 22.859], [8.08, 8.576, 18.799], [5.54, 3.311, 17.523], [0.396, 6.741, 17.304], [3.449, 1.79, 15.259], [10.368, 3.338, 22.863], [1.977, 10.441, 19.124], [6.87, 5.046, 17.078], [4.105, 3.351, 19.006], [2.676, 3.336, 22.81], [1.64, 5.148, 17.153], [5.439, 5.08, 21.045], [9.532, 4.988, 17.059], [6.771, 6.767, 19.18], [5.438, 8.582, 21.043], [10.365, 10.337, 22.858], [5.904, 10.352, 17.161], [7.923, 10.336, 22.809], [7.965, 8.586, 20.851], [5.44, 1.583, 21.04], [9.308, 10.101, 18.741], [2.674, 10.333, 22.806], [9.967, 1.563, 17.337], [6.787, 3.448, 19.174], [2.718, 1.588, 20.851], [1.531, 3.332, 19.178], [2.716, 8.587, 20.846], [2.127, 2.353, 16.885], [5.116, 10.332, 22.856], [5.113, 6.83, 22.858], [9.302, 6.98, 18.564], [5.449, 6.904, 17.373], [1.304, 10.338, 21.333], [2.856, 1.76, 18.678], [7.967, 5.084, 20.853], [10.364, 6.834, 22.859], [4.464, 1.374, 17.397], [7.922, 6.839, 22.809], [4.026, 6.848, 18.812], [6.557, 3.332, 21.333], [8.448, 1.499, 18.678], [1.307, 3.339, 21.335], [4.4, 8.999, 17.573], [6.932, 8.483, 17.145], [7.968, 1.588, 20.852], [6.755, 10.347, 19.135], [7.926, 3.336, 22.81], [2.966, 5.093, 18.695], [3.966, 8.581, 22.431], [9.217, 8.585, 22.437], [8.174, 5.08, 18.695], [6.553, 6.832, 21.334], [9.22, 5.084, 22.437], [2.672, 6.837, 22.802], [3.972, 1.582, 22.434], [1.548, 6.751, 19.206], [0.314, 3.342, 17.392], [6.555, 10.333, 21.333], [0.188, 8.587, 21.047], [4.368, 5.019, 17.134], [9.33, 3.376, 18.951], [1.308, 8.527, 17.386], [10.43, 3.298, 15.238], [9.22, 1.587, 22.438], [2.744, 8.538, 18.697], [0.19, 1.591, 21.047], [2.717, 5.082, 20.849], [1.302, 6.836, 21.33], [2.791, 10.473, 15.468], [4.766, 7.102, 15.454], [0.188, 5.086, 21.045], [0.344, 7.266, 15.348], [8.132, 4.06, 15.224], [6.405, 1.434, 13.381], [4.634, 4.519, 10.677], [0.398, 10.308, 17.665], [7.09, 1.725, 17.159], [5.943, 10.37, 15.178], [5.2, 3.045, 15.36], [2.474, 2.296, 11.005], [7.886, 9.228, 10.868], [3.364, 7.207, 12.684], [0.013, 3.085, 8.737], [3.875, 5.363, 14.301], [4.281, 2.643, 10.426], [4.013, 9.158, 14.317], [4.239, 1.04, 13.493]]}, "structure_after_r2SCAN": {"cell_angstrom": [10.5, 10.5, 28.0], "elements": "O O O O O Si Si Si Si O Si Si O O O O O O O O Si Si O O Si Si O O O O Si O O Si Si O O Si O O Si Si Si Si O Si O O O O O O Si Si O O O Si O O O O O Si O O O O O Si O O Hf O Hf Hf Hf Hf O O O O O O O O O O O Hf O O O O O O O O O O O O O O Hf Hf Hf O O O O O Hf Hf Hf O O O O O Hf Hf Hf Hf Hf Hf O Hf O Hf Hf O O O O O Hf Hf O O Hf O O O O La La Li Li O O O Li O O Li La O La O", "tags": "0110100111100100111001010110001111000011111110111000011100000000001110012211112111212112212221211212122112122121212112121221222211221111212221121111111111111111", "positions_angstrom": [[1.5, 6.109, 8.472], [0.164, 3.148, 12.417], [2.82, 9.169, 10.927], [9.453, 1.032, 5.145], [9.14, 5.909, 14.014], [4.208, 8.184, 6.15], [9.647, 2.476, 5.94], [10.539, 6.643, 13.772], [3.753, 7.83, 11.188], [5.887, 0.485, 10.798], [7.499, 3.684, 9.319], [3.072, 6.487, 8.338], [7.533, 4.379, 7.841], [10.186, 5.296, 11.206], [8.498, 3.562, 5.526], [2.8, 2.696, 7.464], [2.054, 0.844, 9.68], [1.213, 5.47, 13.494], [5.354, 5.381, 12.333], [9.347, 2.106, 7.503], [7.524, 4.675, 6.255], [9.405, 6.685, 11.309], [7.769, 8.031, 7.584], [6.665, 2.306, 9.147], [6.704, 9.218, 7.613], [0.386, 7.348, 8.745], [2.541, 3.322, 13.728], [3.265, 4.152, 5.38], [8.193, 6.123, 5.87], [9.105, 8.671, 5.344], [1.007, 3.84, 13.649], [10.243, 7.528, 12.41], [9.177, 0.682, 9.616], [9.115, 10.463, 11.105], [9.963, 10.041, 5.656], [0.976, 9.902, 5.137], [5.645, 8.907, 6.428], [2.952, 1.328, 8.329], [8.587, 0.884, 12.261], [0.215, 10.01, 11.148], [6.863, 5.133, 11.858], [6.324, 9.402, 10.557], [1.528, 9.829, 10.196], [10.36, 3.746, 10.924], [9.699, 7.273, 9.822], [2.338, 2.895, 5.907], [1.084, 3.349, 10.006], [3.648, 6.763, 9.891], [6.616, 4.626, 10.28], [3.351, 7.867, 7.503], [0.69, 3.065, 5.775], [9.98, 10.101, 7.278], [4.397, 5.188, 6.018], [5.299, 1.623, 9.743], [5.972, 9.037, 9.029], [7.501, 3.92, 12.713], [5.934, 4.643, 5.815], [2.359, 10.478, 5.752], [3.961, 5.355, 7.586], [3.424, 9.337, 5.33], [2.252, 0.192, 7.384], [2.692, 1.472, 5.157], [4.458, 0.77, 8.592], [8.807, 7.499, 6.477], [10.143, 7.243, 7.34], [4.354, 6.725, 5.403], [1.169, 8.732, 9.034], [7.83, 6.44, 11.607], [8.996, 3.446, 9.936], [9.003, 0.622, 8.06], [7.481, 0.161, 7.63], [5.29, 8.468, 11.392], [4.264, 5.396, 22.04], [5.414, 3.645, 22.465], [8.383, 8.889, 18.412], [5.782, 3.585, 17.172], [0.67, 7.023, 16.952], [3.599, 2.002, 14.949], [10.664, 3.655, 22.469], [2.243, 10.741, 18.727], [7.142, 5.307, 16.699], [4.374, 3.658, 18.638], [2.972, 3.653, 22.416], [1.952, 5.458, 16.728], [5.734, 5.396, 20.651], [9.824, 5.288, 16.731], [7.057, 7.069, 18.788], [5.733, 8.898, 20.648], [10.66, 10.654, 22.464], [6.169, 10.629, 16.811], [8.219, 10.652, 22.414], [8.261, 8.902, 20.457], [5.735, 1.9, 20.646], [9.599, 10.402, 18.324], [2.969, 10.65, 22.411], [10.228, 1.875, 16.974], [7.064, 3.729, 18.782], [3.013, 1.905, 20.456], [1.816, 3.663, 18.807], [3.011, 8.904, 20.452], [2.394, 2.69, 16.546], [5.411, 10.649, 22.461], [5.409, 7.147, 22.463], [9.58, 7.289, 18.201], [5.743, 7.218, 17.02], [1.599, 10.655, 20.938], [3.122, 2.058, 18.321], [8.262, 5.401, 20.459], [10.66, 7.151, 22.465], [4.725, 1.631, 17.092], [8.217, 7.155, 22.414], [4.3, 7.152, 18.428], [6.853, 3.649, 20.939], [8.71, 1.8, 18.294], [1.603, 3.655, 20.94], [4.676, 9.292, 17.198], [7.217, 8.789, 16.769], [8.264, 1.904, 20.458], [7.056, 10.673, 18.747], [8.221, 3.652, 22.416], [3.245, 5.402, 18.315], [4.262, 8.898, 22.037], [9.512, 8.902, 22.042], [8.447, 5.387, 18.318], [6.849, 7.148, 20.94], [9.515, 5.401, 22.043], [2.968, 7.154, 22.407], [4.267, 1.898, 22.04], [1.826, 7.047, 18.807], [0.578, 3.646, 17.076], [6.85, 10.65, 20.939], [0.484, 8.904, 20.652], [4.652, 5.309, 16.763], [9.593, 3.673, 18.602], [1.608, 8.799, 16.967], [10.672, 3.522, 14.968], [9.516, 1.904, 22.043], [3.011, 8.846, 18.302], [0.485, 1.907, 20.652], [3.013, 5.398, 20.454], [1.598, 7.152, 20.936], [2.894, 10.738, 15.295], [5.002, 7.387, 15.148], [0.483, 5.403, 20.65], [0.548, 7.507, 14.999], [8.376, 4.157, 14.962], [6.495, 1.624, 13.156], [4.641, 4.569, 10.642], [0.682, 10.612, 17.182], [7.359, 2.034, 16.734], [6.079, 10.584, 14.845], [5.329, 3.278, 15.026], [2.472, 2.407, 10.982], [7.915, 9.288, 10.892], [3.36, 7.303, 12.635], [0.064, 3.181, 8.569], [3.97, 5.532, 14.267], [4.284, 2.698, 10.329], [4.049, 9.352, 14.119], [4.3, 1.175, 13.211]]}, "run_times": ["melt and quench of 2 cells with the learned potential PET-MAD, 64 runs (160 atoms): 3,018 to 5,734 s each on 4 vCPUs (AMD EPYC, Intel Xeon).", "r²SCAN relaxation, 128 runs (160 atoms): 147 to 932 s each on 16 vCPUs (AMD EPYC, Intel Xeon).", "HSE06 single point, 4 runs (160 atoms): 391 to 880 s each on 16 vCPUs (AMD EPYC, Intel Xeon)."]}